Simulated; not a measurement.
{"formula": "CrNi6Rh2", "space_group": "C2/m", "property": "magnetocrystalline anisotropy and orbital moments", "method": {"name": "r²SCAN with spin–orbit coupling, in the projected form, by second variation, summed by tetrahedra, without the spins' canting", "program": "dft", "known_error": "On 20 ferromagnetic metals in our tests, given their measured structures and orders, it had the measured easy direction for 16 and the anisotropy constant within a factor of two for 10, but another order can reverse its sign. r²SCAN has no unique form for spins that can tilt. On 60 random magnets with small cells, in the DFT code but with smearing, older PAW data and coarser k-meshes, the spin–orbit part in its multicollinear form, which we trust less, differed from the projected form's by a median of 21%, and had the other sign for 6."}, "notes": ["The anisotropy field is 2K/M, the magnetic hardness is √(K/μ₀M²), and the bound on the energy product is for a coercivity as large as that field.", "The anisotropy is for 0 K, and includes the dipolar energy. We haven't tested the orbital moments against measurements.", "The remaining notes are on the crystal's structure and ground state.", "r²SCAN puts the magnetic metals Cr, Fe and Co too low in energy beside many of their compounds, so one that has been made can seem unstable, most of all where that element is among its competing phases.", "r²SCAN can give a metal moments that are too large, or that the real one lacks, and can choose the wrong order."], "structure": {"cell": {"a": 10.817, "b": 3.562, "c": 5.717, "beta": 108.56}, "sites": [["Cr", "2a", 0, 0, 0], ["Ni", "4i", 0.1151, 0, 0.6734], ["Ni", "4i", 0.2251, 0, 0.3347], ["Ni", "4i", 0.3275, 0, 0.9992], ["Rh", "4i", 0.4439, 0, 0.6707]], "relaxed_in": "r²SCAN", "starting_structure": "a calculated one from the Alexandria database"}, "values": {"anisotropy_constant_MJ_per_m3": 0.22, "anisotropy_energy_meV_per_magnetic_atom": 0.02, "easy_axis": "[3 0 −1]", "hard_axis": "[0.25 0 1]", "direction_is_clear_of_the_k_point_error": true, "anisotropy_field_T": 1.9, "magnetic_hardness_parameter": 1.8, "bound_on_the_energy_product_kJ_per_m3": 17, "spin_magnetisation_T": 0.29, "orbital_moments_μB": {"spins along [3 0 −1]": {"Cr": 0.012, "Ni1": 0.054, "Ni2": 0.057, "Ni3": 0.056, "Rh": 0.049}, "spins along b": {"Cr": 0.005, "Ni1": 0.057, "Ni2": 0.05, "Ni3": 0.047, "Rh": 0.048}}}, "ground_state": {"method": "r²SCAN", "program": "dft", "energy_above_hull_meV_per_atom": 50, "magnetic_order": "ferrimagnetic"}, "notes_on_the_results": {"notes": ["In the calculated order, spins are parallel out to 2.53 Å, and opposed in all of the Cr–Ni1 pairs at 2.55 Å and in all of the Cr–Ni2 pairs at 2.57 Å. An element's sites are numbered as they come in the structure. The real crystal's pattern can be another.", "Spin–orbit coupling is added to the collinear state by second variation. In r²SCAN the spin moments within atomic spheres are Cr −2.55, Ni1 0.78, Ni2 0.78, Ni3 0.76, Rh 0.58 μB. The magnetic atoms are taken to be those of Cr, Ni1, Ni2 and Ni3.", "The easiest direction is [3 0 −1]. Spins along b cost 0.0202 meV per magnetic atom more, and along [0.25 0 1], the hardest, 0.0273. The barrier between the first two is K = 0.217 MJ/m³, to within about 0.066 from the k-points and how they are summed.", "In meV per magnetic atom, the energy along b less that along [3 0 −1] is made of +0.0341 from spin–orbit coupling in second variation with smearing, −0.0083 from removing the smearing and −0.0056 from the dipolar fields between the atoms (without a sample's shape). Half the change in each element's spin–orbit energy is Cr −0.0107, Ni −0.0079, Rh +0.0505. That splits what two elements cause together equally between them, and would add up to the first part if second order were exact.", "Orbital moments are means over a site's atoms, projected on orthogonalised (Löwdin) atomic orbitals, in second variation, and positive where parallel to the atom's spin.", "The dipolar part is summed over the spin density of the run without spin–orbit coupling. It leaves out each atom's field on itself, taking an atom to be all the points that lie nearest to it. With touching spheres as the atoms, it would be −0.0054 meV per magnetic atom, in place of −0.0056.", "In its projected form, r²SCAN sees the spin density only along the direction that is being tested, so a tilt of the spins away from that direction has no exchange field. Symmetry lets the spins cant when they lie along some of these directions. The projected form leaves out the energy of that canting, which can exceed the whole anisotropy, and reverse its sign.", "The finest k-mesh has 3,456 points. The directions' energies are summed on it by tetrahedra, which have no smearing but converge more slowly with the k-mesh. The density, the spin and orbital moments and the elements' shares have a Gaussian smearing of 0.1 eV. The PAW data and the cutoff, of 528 eV, are the defaults of the DFT code."]}, "run_times": {"this_property": ["r²SCAN single point (9 atoms, 432 k-points, spin-polarised): 42 s on 8 vCPUs (Intel Xeon).", "NumPy and SciPy, dipolar sum over the spin density: 5 s on 8 vCPUs (Intel Xeon).", "r²SCAN single point with force-theorem magnetic anisotropy, continued from the converged state (9 atoms, 432 k-points, 3,456-point k-mesh for the non-self-consistent bands, spin-polarised): 8.9 min on 8 vCPUs (Intel Xeon).", "Together these used 77 vCPU-minutes."]}}